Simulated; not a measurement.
{"formula": "SnGe3", "space_group": "P-4m2", "property": "shifts of the vibrations at Γ with pressure", "method": {"name": "harmonic modes at Γ, from force constants by perturbation theory in r²SCAN, in cells with 2% less and more volume, with the shape and atoms relaxed", "program": "The DFT code, with our own scripts for the modes and their slopes", "known_error": "In our only test on a metal, Sb, the slope was nearly twice the measured one, while in 14 insulators without moments, half of 62 measured slopes, all under 10 cm⁻¹ per GPa, were met within 0.4."}, "notes": ["A Grüneisen parameter is −d ln ν/d ln V, and a slope is that times the frequency over the bulk modulus, both at zero pressure and 0 K.", "In our tests, two codes' Grüneisen parameters differed by up to 0.15 for lines above 170 cm⁻¹, and mostly by up to 0.4 for those from 90 to 150, and none under 90 was compared. For a line near 90 cm⁻¹ that pressure softens fast, they were −5.9 and −4.4.", "The k-points can move a metal's low modes far: in our tests a denser mesh raised one by half in one metal, and made a large imaginary one real in another.", "The values leave out spin–orbit coupling.", "The remaining notes are on the crystal's structure and ground state.", "r²SCAN puts grey tin, the reference for Sn, about 0.1 eV per atom too far below white tin, the metal (against the real difference in Mehl et al., arXiv:2010.07168). So a metal's formation energy can be about 0.1 eV too high for each Sn atom, as our fit to measured intermetallics also finds, with a wide scatter. That changes its energy above the hull only where elemental Sn is a competing phase."], "caution": "Some of these results are doubtful; see the notes after them.", "structure": {"cell": {"a": 4.17, "c": 5.929}, "sites": [["Sn", "1a", 0, 0, 0], ["Ge", "1c", 0.5, 0.5, 0.5], ["Ge", "2g", 0, 0.5, 0.2675]], "relaxed_in": "r²SCAN", "starting_structure": "an ordered model of a disordered alloy, made by putting other elements into a structure from the Materials Project or the Crystallography Open Database and relaxing it with the learned potential PET-OMat"}, "values": {"highest_mode_slope_cm-1_per_GPa": 4.8, "highest_mode_gruneisen_parameter": 1.12, "least_gruneisen_parameter_of_modes_from_50_cm-1": -1.4, "modes": [{"frequency_cm-1": 67, "symmetry": "E", "allowed_in": "Raman and infrared", "gruneisen_parameter": -1.4, "slope_cm-1_per_GPa": -1.5, "kinetic_energy_and_motion": "Ge 71%, Sn 29%"}, {"frequency_cm-1": 199, "symmetry": "B2", "allowed_in": "Raman and infrared", "gruneisen_parameter": 1.17, "slope_cm-1_per_GPa": 3.8, "kinetic_energy_and_motion": "Sn 57%, Ge 43%; stretches Sn–Ge"}, {"frequency_cm-1": 219, "symmetry": "A1", "allowed_in": "Raman", "gruneisen_parameter": 1.13, "slope_cm-1_per_GPa": 4.1, "kinetic_energy_and_motion": "Ge 100%"}, {"frequency_cm-1": 235, "symmetry": "E", "allowed_in": "Raman and infrared", "gruneisen_parameter": 1.42, "slope_cm-1_per_GPa": 5.5, "kinetic_energy_and_motion": "Ge 71%, Sn 29%; stretches Sn–Ge"}, {"frequency_cm-1": 261, "symmetry": "E", "allowed_in": "Raman and infrared", "gruneisen_parameter": 1.36, "slope_cm-1_per_GPa": 5.8, "kinetic_energy_and_motion": "Ge 93%; stretches Ge–Ge"}, {"frequency_cm-1": 264, "symmetry": "B2", "allowed_in": "Raman and infrared", "gruneisen_parameter": 1.12, "slope_cm-1_per_GPa": 4.8, "kinetic_energy_and_motion": "Ge 92%; stretches Ge–Ge"}], "bulk_modulus_GPa": 61, "percent_change_of_axes_for_1_percent_of_volume": {"a": 0.34, "c": 0.31}}, "ground_state": {"method": "r²SCAN", "program": "dft", "energy_above_hull_meV_per_atom": 48, "magnetic_order": "none"}, "notes_on_the_results": {"notes": ["If it's really a metal, free electrons largely hide the infrared lines.", "A separate calculation of its harmonic spectrum, by frozen waves, found no imaginary mode at its own wavevectors.", "The remaining notes are on the crystal's structure and ground state.", "The ground state's bands, in r²SCAN, touch or overlap only slightly, and that functional can close a real gap."]}, "run_times": {"this_property": ["r²SCAN relaxation in a fixed cell, 5 runs (4 atoms, 1,936 k-points): from 9 s (1 step) to 12 s (3 steps) on 16 vCPUs (AMD EPYC), summing to 51 s.", "r²SCAN DFPT Γ-point phonons with their ground state, 3 runs (4 atoms, 1,936 k-points): 5.1 to 5.9 min each on 16 vCPUs (AMD EPYC), summing to 16 min.", "Together these used 4.6 vCPU-hours."]}}